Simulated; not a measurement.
{"formula": "YSc2B6", "space_group": "P6/mmm", "property": "plasma frequency and Fermi velocity", "method": {"name": "r²SCAN", "program": "The DFT code and BoltzTraP2 26.3.1", "known_error": "In our tests on 28 metals, its plasma frequencies missed the measured ones by 13% in the median and were mostly too high, most of all in the magnets Fe and FeSn, at 1.7 and 2.6 times the measured."}, "notes": ["BoltzTraP2 interpolated the bands from 429 irreducible k-points. The sums over the Fermi surface are at 300 K, without spin–orbit coupling. The plasma frequency is Drude's, unscreened. All electrons are taken to have one mean free path λ, which isn't calculated. Correlations that make electrons heavier are left out."], "structure": {"cell": {"a": 5.542, "c": 3.65}, "sites": [["Y", "1a", 0, 0, 0], ["Sc", "2c", "1/3", "2/3", 0], ["B", "6k", 0.3391, 0, 0.5]], "relaxed_in": "r²SCAN", "starting_structure": "a calculated one from the Alexandria database"}, "values": {"plasma_frequency_eV": 5.1, "rms_fermi_velocity_1e5_m_per_s": 6.12, "resistivity_times_mean_free_path_1e-16_ohm_m2": 12.1, "lowest_plasma_frequency_eV": 4.99, "highest_plasma_frequency_eV": 5.15, "resistivity_times_mean_free_path_along_best_axis_1e-16_ohm_m2": 11.6, "resistivity_times_mean_free_path_along_worst_axis_1e-16_ohm_m2": 13.3}, "ground_state": {"method": "r²SCAN", "program": "dft", "energy_above_hull_meV_per_atom": 31, "magnetic_order": "none"}, "notes_on_the_results": {"notes": ["The plasma frequency is 5.15 eV in the ab plane and 4.99 along c, with a root mean square of 5.10. On their own k-mesh, these sums have 0.29 states per eV and atom at the Fermi level.", "The resistivity times λ is 11.6 × 10⁻¹⁶ Ω m² in the ab plane and 13.3 along c, with a harmonic mean of 12.1."]}, "run_times": {"this_property": ["r²SCAN single point with band energies, 2 runs (9 atoms, 539 k-points): 5 s (bands at 84 k-points) and 5 s (bands at 190 k-points) on 4 vCPUs (AMD EPYC).", "r²SCAN single point with band energies, 3 runs (9 atoms, 539 k-points): from 4 s to 9 s (both of those: bands at 320 k-points) on 16 vCPUs, summing to 17 s.", "BoltzTraP2, band interpolation and Boltzmann transport, 3 runs (9 atoms, 3 bands): from 6 s (84 irreducible k-points) to 7 s (429 irreducible k-points) on 4 vCPUs (Intel Xeon), summing to 19 s.", "Together these used 6.5 vCPU-minutes."]}}